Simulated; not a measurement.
{"formula": "Ti6FeAs2", "space_group": "P-62m", "property": "relaxed structure and formation energy", "method": {"name": "r²SCAN", "program": "dft", "known_error": "On magnetic metals in our tests, it missed measured formation enthalpies by 0.08 eV per atom and volumes by 2% on average. Its competing phases and elements may have used any of our builds. Put on one zero, their energies agreed within 0.13 meV per atom in nine of ten, but about one magnetic run in fifty ended in another state."}, "notes": ["A learned potential took the relaxation's first steps, and DFT finished it. No distortion of lower symmetry was looked for, except any that an order of spins or orbitals brings, so the crystal may be unstable against one.", "The hull is built from a list of measured and predicted phases of these elements, in the same method. Most of those were relaxed by a learned potential and then loosely by DFT, which in a few left the potential's cell as it was.", "In our tests the cohesive energies of 22 transition metals missed by 0.4 eV per atom on average, and a compound carries its elements' errors in proportion.", "The states at the Fermi level are averaged over about 0.1 eV.", "A label such as Ti1 counts that element's sites, in the structure's order.", "Our list of phases has no other structure of this formula, so none was compared.", "r²SCAN puts the magnetic metals Cr, Fe and Co too low in energy beside many of their compounds, so one that has been made can seem unstable, most of all where that element is among its competing phases. In our tests, the formation energies of CoSb, Co₂P, Zr₂Co, HfCo₂, FeGe, FeSi and Cr₃Si lay about 0.1 to 0.2 eV per atom above measured ones, but those of Pt's alloys with Cr or Fe (CrPt₃, FePt, FePt₃ and Fe₃Pt) lay about as far below.", "r²SCAN can give a metal moments that are too large, or that the real one lacks, and can choose the wrong order."], "caution": "Some of these results are doubtful; see the notes after them.", "structure": {"cell": {"a": 6.968, "c": 3.323}, "sites": [["Ti", "3f", 0.4088, 0, 0], ["Ti", "3g", 0.752, 0, 0.5], ["Fe", "1a", 0, 0, 0], ["As", "2d", "1/3", "2/3", 0.5]], "relaxed_in": "r²SCAN", "before_relaxation": {"source": "a calculated one from the Open Quantum Materials Database", "space_group": "P-62m", "cell": {"a": 6.997, "c": 3.286}, "sites": [["Ti", "3f", 0.4077, 0, 0], ["Ti", "3g", 0.7516, 0, 0.5], ["Fe", "1a", 0, 0, 0], ["As", "2d", "1/3", "2/3", 0.5]]}}, "values": {"formation_energy_eV_per_atom": -0.648, "energy_above_hull_meV_per_atom": 44, "cohesive_energy_eV_per_atom": 4.93, "band_gap_eV": 0.0, "states_at_fermi_level_per_eV_per_atom": 0.61, "unenhanced_sommerfeld_coefficient_mJ_per_K2_per_mol_of_atoms": 1.43, "density_g_per_cm3": 5.86, "volume_Å3_per_atom": 15.52, "magnetic_order": "antiferromagnetic", "kind_of_order_is_decided_in_this_method": false, "net_moment_μB_per_formula_unit": 0.0, "dimensions_of_bonding": 3, "is_polar": false, "nearest_neighbours_Å": {"Ti–Fe": 2.4, "Ti–As": 2.67}, "neighbours": {"Ti1": "4 As at 2.69 Å, 1 Fe at 2.85 Å and 8 Ti (2 at 2.91, 4 at 2.99 and 2 at 3.32 Å)", "Ti2": "2 Fe at 2.40 Å (88° apart), 2 As at 2.67 Å and 10 Ti (2 at 2.91, 6 at 2.99 and 2 at 3.32 Å)", "Fe": "9 Ti (6 at 2.40 and 3 at 2.85 Å)", "As": "9 Ti (3 at 2.67 and 6 at 2.69 Å)"}, "shortest_distances_of_other_pairs_Å": {"Fe–Fe": 3.32}, "lowest_mixture_of_other_formulas": [{"formula": "Ti3As", "space_group": "P4_2/n", "share_of_atoms": 0.444, "formation_energy_eV_per_atom": -0.739, "structure_is_from": "the Materials Project"}, {"formula": "Ti2As", "space_group": "Pnma", "share_of_atoms": 0.333, "formation_energy_eV_per_atom": -0.938, "structure_is_from": "OQMD"}, {"formula": "TiFe", "space_group": "Pm-3m", "share_of_atoms": 0.222, "formation_energy_eV_per_atom": -0.228, "structure_is_from": "the Materials Project"}], "energy_above_that_mixture_meV_per_atom": 44}, "notes_on_the_results": {"notes": ["Through its 4 As, Ti1 shares edges with 8 Ti, and corners with 16 Ti (Ti–As–Ti 68 to 142°). Through its 2 As, Ti2 shares edges with 2 Ti, and corners with 12 Ti (Ti–As–Ti 68 to 142°). That count leaves out Fe.", "The formation energy is relative to ω-Ti (lower in r²SCAN than its usual form), ferromagnetic bcc Fe and black As (not its usual form).", "The relaxed crystal is itself among the listed phases, one from OQMD.", "The magnetic order is undecided, since the lowest states are too close to rank with confidence."]}, "run_times": {"relaxation_and_ground_state": ["The learned potential PET-OMat, first guess at the structure, which DFT may not use (9 atoms): 12 s on 4 vCPUs (AMD EPYC).", "r²SCAN single point, 6 runs (9 atoms): from 13 s (432 k-points, light settings) to 58 s (735 k-points, spin-polarised) on 4 vCPUs (AMD EPYC), summing to 3.3 min.", "r²SCAN single point, 13 runs (spin-polarised): from 21 s (9 atoms, 1,024 k-points) to 3.9 min (36 atoms, 144 k-points, light settings) on 16 vCPUs, summing to 14 min.", "r²SCAN relaxation, 4 runs (spin-polarised): from 20 s (9 atoms, 275 k-points, 7 steps) to 80 s (18 atoms, 147 k-points, 5 steps) on 16 vCPUs (AMD EPYC), summing to 3.0 min.", "r²SCAN single point, 2 runs (9 atoms, spin-polarised, light settings): 1.7 min (396 k-points) and 1.8 min (432 k-points) on 4 vCPUs (AMD EPYC).", "r²SCAN single point with band energies (18 atoms, 512 k-points, bands at 141 k-points, spin-polarised): 2.2 min on 16 vCPUs (AMD EPYC).", "Together these used 5.7 vCPU-hours."]}}